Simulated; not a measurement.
{"formula": "Nb3SeBr4Cl3", "space_group": "P3m1", "property": "electric field gradients and quadrupole couplings", "method": {"name": "r²SCAN+rVV10", "program": "dft", "known_error": "In our tests on 74 crystals, 83 quadrupole couplings of various elements lay typically 10% from the measured ones, and within 25% four times in five, though small ones can be far off."}, "notes": ["The gradients are for atoms at rest. Vzz is the tensor's principal value of largest size. A coupling is the size of eQVzz/h, for the isotope's tabulated quadrupole moment Q (Stone, IAEA, INDC(NDS)-0833, 2021). A site's number counts its element's sites in the structure's order."], "caution": "Some of these results are doubtful; see the notes after them.", "structure": {"cell": {"a": 7.044, "c": 6.299}, "sites": [["Nb", "3d", 0.1354, 0.8646, 0], ["Se", "1a", 0, 0, 0.3005], ["Br", "1b", "1/3", "2/3", 0.7678], ["Br", "3d", 0.5019, 0.4981, 0.2288], ["Cl", "3d", 0.8349, 0.1651, 0.7537]], "relaxed_in": "r²SCAN+rVV10", "starting_structure": "a calculated one, made by putting other elements into a structure from the Materials Project or the Crystallography Open Database and relaxing it with the learned potential PET-OMat"}, "values": {"sites": {"Nb": {"Vzz_1e21_V_per_m2": -9.03, "asymmetry": 0.08, "isotope": "93Nb", "quadrupole_coupling_size_MHz": 69.9, "highest_NQR_line_MHz": 11.6}, "Se": {"Vzz_1e21_V_per_m2": -2.36, "asymmetry": 0.0}, "Br1": {"Vzz_1e21_V_per_m2": -6.55, "asymmetry": 0.0, "isotope": "79Br", "quadrupole_coupling_size_MHz": 48.9, "highest_NQR_line_MHz": 24.4}, "Br2": {"Vzz_1e21_V_per_m2": -17.1, "asymmetry": 0.99, "isotope": "79Br", "quadrupole_coupling_size_MHz": 128, "highest_NQR_line_MHz": 73.6}, "Cl": {"Vzz_1e21_V_per_m2": -5.21, "asymmetry": 0.22, "Vzz_axis": "at 89° to its shortest bond (to Nb)", "isotope": "35Cl", "quadrupole_coupling_size_MHz": 10.3, "highest_NQR_line_MHz": 5.19}}}, "ground_state": {"method": "r²SCAN+rVV10", "program": "dft", "energy_above_hull_meV_per_atom": 0, "magnetic_order": "none"}, "notes_on_the_results": {"notes": ["By Löwdin's projections, Cl's p orbital along the axis of Vzz holds 1.81 electrons, and the two across it 1.72 each on average. These counts move charge from anions to cations, so they compare only between sites with like neighbours, and to about 0.03 electron. In our tests an imbalance of under 0.2 electron followed the gradient poorly.", "Where the asymmetry is near 1, Vzz's sign and axis say little.", "The remaining notes are on the crystal's structure and ground state.", "At its size, the gap in r²SCAN+rVV10 is typically 20 to 40% too narrow, by our tests, and can be under half the real one."]}, "run_times": {"this_property": ["r²SCAN+rVV10 single point with electric field gradients (11 atoms, 162 k-points): 26 s on 4 vCPUs (Intel Xeon).", "r²SCAN+rVV10 single point (11 atoms, 162 k-points): 32 s on 4 vCPUs (Intel Xeon).", "Together these used 3.9 vCPU-minutes."]}}